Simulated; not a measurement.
{"formula": "La3Au2Zn9", "space_group": "Immm", "property": "plasma frequency and Fermi velocity", "method": {"name": "r²SCAN", "program": "The DFT code and BoltzTraP2 26.3.1", "known_error": "In our tests on 28 metals, its plasma frequencies missed the measured ones by 13% in the median and were mostly too high, most of all in the magnets Fe and FeSn, at 1.7 and 2.6 times the measured."}, "notes": ["BoltzTraP2 interpolated the bands from 2349 irreducible k-points. The sums over the Fermi surface are at 300 K, without spin–orbit coupling. The plasma frequency is Drude's, unscreened. All electrons are taken to have one mean free path λ, which isn't calculated. Correlations that make electrons heavier are left out."], "structure": {"cell": {"a": 4.481, "b": 9.057, "c": 13.444}, "sites": [["La", "2a", 0, 0, 0], ["La", "4i", 0, 0, 0.3028], ["Au", "4h", 0, 0.2054, 0.5], ["Zn", "2d", 0.5, 0, 0.5], ["Zn", "8l", 0, 0.2827, 0.1333], ["Zn", "8l", 0, 0.3594, 0.3328]], "relaxed_in": "r²SCAN", "starting_structure": "a calculated one from the Alexandria database"}, "values": {"plasma_frequency_eV": 3.33, "rms_fermi_velocity_1e5_m_per_s": 3.86, "resistivity_times_mean_free_path_1e-16_ohm_m2": 19.3, "lowest_plasma_frequency_eV": 2.9, "highest_plasma_frequency_eV": 4.02, "resistivity_times_mean_free_path_along_best_axis_1e-16_ohm_m2": 13.9, "resistivity_times_mean_free_path_along_worst_axis_1e-16_ohm_m2": 25.7}, "ground_state": {"method": "r²SCAN", "program": "dft", "energy_above_hull_meV_per_atom": 48, "magnetic_order": "none"}, "notes_on_the_results": {"notes": ["The plasma frequency is 4.02 eV along a, 2.95 along c and 2.90 along b, with a root mean square of 3.33. On their own k-mesh, these sums have 0.56 states per eV and atom at the Fermi level.", "The resistivity times λ is 13.9 × 10⁻¹⁶ Ω m² along a, 22.4 along c and 25.7 along b, with a harmonic mean of 19.3."]}, "run_times": {"this_property": ["r²SCAN single point with band energies, 10 runs (14 atoms, 144 k-points): from 12 s (bands at 54 k-points) to 76 s (bands at 1,174 k-points) on 16 vCPUs (AMD EPYC), summing to 7.0 min.", "BoltzTraP2, band interpolation and Boltzmann transport, 5 runs (14 atoms, 7 bands): from 4 s (54 irreducible k-points) to 49 s (2,349 irreducible k-points) on 4 vCPUs (AMD EPYC), summing to 76 s.", "Together these used 1.9 vCPU-hours."]}}